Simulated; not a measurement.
{"formula": "ZnSiP2", "space_group": "I-42d", "property": "thermal expansion", "method": {"name": "the quasi-harmonic approximation to first order (Grüneisen's relation), by finite displacements in r²SCAN", "program": "The DFT code for the forces and stresses, with our own scripts for the phonons and their sums", "known_error": "In our test of r²SCAN on 31 insulators without moments, mostly simple and all bonded in three dimensions, the mean coefficient near 300 K was typically 9% from the measured one, and nine in ten were within 20%, while the seven whose axes were compared, all uniaxial, were typically 1 × 10⁻⁶/K off along an axis and 4 at worst, which a crystal that expands more may exceed."}, "notes": ["The phonons are frozen waves at 3 special wavevectors, in supercells of up to 32 atoms, with the crystal pulled and pushed by up to 0.8%.", "The modes and the stiffness are kept as at 0 K, so above 300 K a real crystal's coefficient usually rises further than these do.", "The full quasi-harmonic approximation, which lets the crystal soften as it swells and here, as a simplification, takes each frequency as a straight line in the strain, tends to overshoot in insulators.", "The listed modes are at the volume of 0 K, and their Grüneisen parameters are for pressure from all sides. A single mode's is less sure than a group's, above all at a low frequency.", "Left out are defects, melting and other changes of phase, and any anharmonicity beyond the modes' shift with strain.", "A mean coefficient is over the directions, and at one temperature unless a range is named. The bulk moduli are Reuss's bound. Those at 0 and 300 K are the static lattice's at those temperatures' volumes, so they have only the softening that comes from swelling. The modes are grouped by frequency, and their Grüneisen parameters are weighted by heat capacity. Those, the thermal pressures and any compliances are at the volume of 0 K with zero-point motion, and the mean coefficient is the thermal pressure over three times the modulus there.", "Wavevectors q are in the reciprocal axes of the conventional cell.", "The remaining notes are on the crystal's structure and ground state.", "The gap in r²SCAN is typically 20 to 30% too narrow, by our tests."], "values": {"mean_linear_expansion_at_300_K_1e-6_per_K": 5.4, "expansion_by_axis_at_300_K_1e-6_per_K": {"a": 6.6, "b": 6.6, "c": 3.1}, "thermal_pressure_by_axis_at_300_K_MPa_per_K": {"a": 1.6, "b": 1.6, "c": 1.3}, "compliances_at_0_K_per_TPa": {"S11 + S12": 6.77, "S13": -3.08, "S33": 9.65}, "mean_linear_expansion_by_temperature_1e-6_per_K": {"100 K": 1.5, "200 K": 4.1, "300 K": 5.4, "400 K": 6.0, "500 K": 6.3, "700 K": 6.6, "1000 K": 6.8, "1300 K": 6.8}, "mean_linear_expansion_from_300_to_1000_K_1e-6_per_K": 6.4, "fully_quasi_harmonic_expansion_at_300_K_1e-6_per_K": 5.5, "mean_gruneisen_parameter_at_300_K": 0.82, "mean_frequency_by_third_of_the_modes_cm-1": {"lowest": 123, "middle": 288, "highest": 450}, "gruneisen_parameter_by_third_of_the_modes": {"lowest": 0.2, "middle": 1.1, "highest": 1.3}, "part_of_mean_expansion_by_third_of_the_modes_1e-6_per_K": {"lowest": 0.6, "middle": 2.6, "highest": 2.3}, "thermal_pressure_at_300_K_MPa_per_K": 1.5, "zero_point_swelling_percent_of_volume": 0.53, "volume_at_300_K_Å3_per_atom": 19.06, "density_at_300_K_g_per_cm3": 3.38, "static_bulk_modulus_GPa": 94, "bulk_modulus_at_0_K_GPa": 92, "bulk_modulus_at_300_K_GPa": 91, "heat_capacity_at_constant_pressure_at_300_K_J_per_K_mol_atoms": 21.0, "specific_heat_at_300_K_J_per_g_K": 0.539, "calculated_wavevectors": [{"at": "q = (1/4, 0, 1/4)", "percent_of_zone": 25.0, "modes_as_cm-1_and_gruneisen_parameter": [[62, 0.2], [74, 0.4], [105, 0.7], [115, 0.2], [116, 0.1], [133, 0.7], [155, 0.3], [183, 0.47], [184, 0.51], [251, 0.98], [261, 0.98], [302, 1.02], [312, 1.42], [332, 1.25], [335, 1.23], [340, 1.3], [350, 1.19], [376, 1.2], [452, 1.38], [463, 1.33], [466, 1.33], [477, 1.35], [490, 1.25], [505, 1.11]]}, {"at": "q = (1/4, 0, 3/4)", "percent_of_zone": 25.0, "modes_as_cm-1_and_gruneisen_parameter": [[85, 0.1], [100, 0.2], [106, 0.1], [117, 0.2], [118, 0.3], [130, 0.4], [167, 0.0], [171, 0.07], [199, 0.64], [250, 1.14], [265, 0.89], [268, 1.3], [310, 1.47], [319, 1.49], [335, 1.3], [340, 1.36], [364, 1.2], [377, 1.19], [461, 1.3], [472, 1.32], [475, 1.32], [479, 1.28], [492, 1.09], [495, 1.21]]}, {"at": "q = (1/2, 1/4, 1/4)", "percent_of_zone": 50.0, "modes_as_cm-1_and_gruneisen_parameter": [[92, -0.2], [98, 0.1], [104, 0.0], [112, 0.3], [120, 0.3], [129, 0.4], [160, 0.1], [181, 0.33], [212, 1.0], [238, 1.11], [266, 1.05], [281, 1.05], [311, 1.36], [324, 1.39], [334, 1.2], [339, 1.31], [363, 1.22], [378, 1.19], [455, 1.32], [466, 1.31], [476, 1.29], [481, 1.33], [486, 1.28], [494, 1.14]]}]}, "measured": ["Measured: bulk modulus 97.5 GPa (powder).", "Measured: density 3.39 g/cm³ (X-ray).", "Measured: linear thermal expansion coefficient 4.4 10⁻⁶/K (chalcopyrite, polycrystal, 298 K).", "Measured: linear thermal expansion coefficient 1.5 10⁻⁶/K (chalcopyrite, along c, 298 K).", "Measured: linear thermal expansion coefficient 3.5 10⁻⁶/K (along c, 300 to 1400 K)."], "structure": {"cell": {"a": 5.378, "c": 10.466}, "sites": [["Zn", "4a", 0, 0, 0], ["Si", "4b", 0, 0, 0.5], ["P", "8d", 0.2668, 0.25, 0.125]], "relaxed_in": "r²SCAN", "starting_structure": "a calculated one from the Open Quantum Materials Database"}, "ground_state": {"method": "r²SCAN", "program": "dft", "energy_above_hull_meV_per_atom": 0, "magnetic_order": "none"}, "notes_on_the_results": {"notes": ["As a check, another set that samples the zone more coarsely (3 special wavevectors, in supercells of up to 32 atoms) gives a mean coefficient of 5.4 × 10⁻⁶/K and a mean Grüneisen parameter of 0.81, both at 300 K. Along an axis the two sets' coefficients differ by up to 0.5 × 10⁻⁶/K. Both sets were chosen by the learned potentials PET-OMAD and PET-MAD, which give 4.4 and 6.2 × 10⁻⁶/K for the mean coefficient at 300 K, on structures that the potentials relaxed and DFT didn't.", "In the coarser set of wavevectors, the Grüneisen parameters of the groups of modes differ by up to 0.03, and their mean frequencies by up to 1%.", "Modes with a negative Grüneisen parameter cancel under 1% of what the rest adds to the mean coefficient. In the coarser set that share is 2%.", "In DFT the crystal has no imaginary mode at the wavevectors that were calculated for these numbers, near the volume that zero-point motion gives it. It is stable throughout the zone in the learned potentials PET-OMAD, PET-MAD and PET-OMat, on structures that the potentials relaxed and DFT didn't.", "A separate calculation of its harmonic spectrum, by frozen waves, found no imaginary mode at its own wavevectors."]}, "run_times": {"this_property": ["The learned potential PET-OMAD, relaxation, and quasi-harmonic phonons in supercells (8-atom unit cell): 1.7 min on 4 vCPUs (Intel Xeon).", "The learned potential PET-MAD, relaxation, and quasi-harmonic phonons in supercells (8-atom unit cell): 2.2 min on 4 vCPUs (Intel Xeon).", "The learned potential PET-OMat, relaxation, and quasi-harmonic phonons in supercells (8-atom unit cell): 1.7 min on 4 vCPUs (Intel Xeon).", "r²SCAN single point, 12 runs (8 atoms, 147 k-points): 7 to 9 s each on 4 vCPUs (AMD EPYC), summing to 97 s.", "r²SCAN single point, 252 runs (32 atoms): from 10 s (32 k-points) to 33 s (50 k-points) on 16 vCPUs (AMD EPYC), summing to 92 min.", "Together these used 25 vCPU-hours."]}}